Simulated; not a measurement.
{"formula": "TbScO3", "space_group": "Pnma", "property": "relaxed structure and ground state", "method": {"name": "r²SCANh", "program": "our DFT code", "in_general": "The crystal is relaxed with density functional theory in our DFT code, a plane-wave PAW code, using r²SCANh, a hybrid of r²SCAN with a tenth of exact exchange, with spin. DFT starts from a learned potential's guess (PET-MAD or PET-OMat) where that lies near the starting structure, and from the starting structure too where the guess goes far. A few collinear magnetic orders are tried wherever a moment survives, and the relaxation keeps the starting symmetry unless such an order lowers it. All this is at 0 K, for perfectly ordered crystals, without zero-point energy, spin–orbit coupling, a Hubbard U or long-range dispersion forces. Here r²SCAN relaxes each crystal first and searches its magnetic orders. r²SCANh then relaxes it again on a coarser k-mesh, and its energy is corrected to the usual mesh by the change that r²SCAN shows between the two. That leaves an error of about 2 meV per atom in an insulator, and up to 20 in a metal. Where both functionals give a crystal no moments and a gap of over 0.15 eV, and r²SCAN shows that the coarser mesh displaces its structure, that is corrected in the same way.", "caveats": ["Holding 4f in the core can leave false steps in formation energy against La and Lu, which keep it in the valence. We haven't measured them in r²SCANh. A frozen 4f shell overstates the lanthanides' contraction. In our r²SCAN tests against measured cells, insulators' volumes were typically 2% too large with Pr or Nd and 1 to 2% too small with Dy to Tm, against 0.5% too large with Y, La or Lu.", "Tb's filled 4f level can really lie above the anions' bands, and narrow the gap greatly. Tb₂O₃'s measured optical gap is 3.8 eV (quoted by Gillen et al., arXiv:1208.0503), while in our test HSE06 gave 5.1 with that shell frozen.", "Our PAW files hold the 4f electrons of Tb in the core, as those of a trivalent ion, so its 4f moments and levels are left out unless a method treats that shell by name."]}, "notes": ["Tb is calculated as trivalent, with its 4f electrons held in the core, so their moment and levels are left out. Its PAW file is pslibrary's, regenerated by Quantum ESPRESSO 7.5's atomic code with an added f projector that was set by agreement with VASP."], "structure": {"cell": {"a": 5.715, "b": 7.902, "c": 5.426}, "sites": [["Tb", "4c", 0.0628, 0.25, 0.4802], ["Sc", "4a", 0, 0, 0], ["O", "4c", 0.4462, 0.25, 0.6268], ["O", "8d", 0.1946, 0.5663, 0.692]], "relaxed_in": "r²SCANh", "starting_structure": "a measured one from the Crystallography Open Database", "before_relaxation": {"space_group": "Pnma", "cell": {"a": 5.729, "b": 7.917, "c": 5.465}, "sites": [["Tb", "4c", 0.0595, 0.25, 0.4836], ["Sc", "4a", 0, 0, 0], ["O", "4c", 0.4449, 0.25, 0.6202], ["O", "8d", 0.2007, 0.5564, 0.6918]]}}, "values": {"volume_Å3_per_atom": 12.25, "density_g_per_cm3": 6.83, "formation_energy_eV_per_atom": -3.893, "band_gap_eV": 6.05, "least_direct_gap_eV": 6.05, "magnetic_order_without_4f_moments": "none"}, "measured": ["Measured at an unlisted temperature: a = 5.729 Å, b = 7.917 Å and c = 5.465 Å (Liferovich and Mitchell, Journal of Solid State Chemistry 177, 2188, 2004; COD 1534045). The relaxed volume is 1.1% smaller. In the measured cell, the relaxed fractional coordinates put every atom within 0.09 Å of its measured place."], "notes_on_the_results": {"notes": ["Relaxed TbScO₃: space group Pnma, 20 atoms in the primitive cell, 12.25 Å³ per atom, 6.83 g/cm³", "Neighbours: Tb has 8 O (6 at 2.23 to 2.54 and 2 at 2.85 Å) [1 more O at 3.36 Å]. Sc has 6 O (2 at 2.07, 2 at 2.10 and 2 at 2.11 Å) [ScO₆ octahedron]. O1 has 2 Sc at 2.11 Å and 2 Tb at 2.23 and 2.33 Å. O2 has 2 Sc at 2.07 and 2.10 Å and 3 Tb (1 at 2.27, 1 at 2.54 and 1 at 2.85 Å). The shortest Tb–Sc distance is 3.19 Å, Tb–Tb 3.80 Å and Sc–Sc 3.94 Å.", "Formation energy: −3.893 eV per atom, from hcp Tb (space group P6_3/mmc, with weak ferromagnetic 5d moments in r²SCANh), hcp Sc (space group P6_3/mmc, ferromagnetic in the lowest state that our search found in r²SCANh, unlike the real metal; the moments lower it by about 75 meV per atom) and O₂ molecules.", "Holding 4f in the core can leave false steps in formation energy against La and Lu, which keep it in the valence. We haven't measured them in r²SCANh. A frozen 4f shell overstates the lanthanides' contraction. In our r²SCAN tests against measured cells, insulators' volumes were typically 2% too large with Pr or Nd and 1 to 2% too small with Dy to Tm, against 0.5% too large with Y, La or Lu. Tb's filled 4f level can really lie above the anions' bands, and narrow the gap greatly. Tb₂O₃'s measured optical gap is 3.8 eV (quoted by Gillen et al., arXiv:1208.0503), while in our test HSE06 gave 5.1 with that shell frozen.", "Magnetism: no moments. Tb's 4f moment is left out, since its 4f electrons are held in the core.", "r²SCAN had relaxed the crystal to 12.31 Å³ per atom.", "Band gap (r²SCANh): 6.05 eV, direct, at Γ. On this structure r²SCAN's gap is 5.09 eV, and direct."]}, "run_times": {"this_calculation": ["Our DFT code, r²SCAN single point, 4 runs (20 atoms): from 6 s (18 k-points) to 19 s (36 k-points, spin-polarised) on 4 vCPUs (AMD EPYC), summing to 57 s.", "Our DFT code, r²SCAN relaxation (20 atoms, 36 k-points, 6 steps): 21 s on 4 vCPUs (AMD EPYC).", "Our DFT code, r²SCANh relaxation (20 atoms, 18 k-points, 4 steps): 75 s on 16 vCPUs (AMD EPYC).", "Our DFT code, r²SCAN single point with band energies (20 atoms, 36 k-points, bands at 70 k-points): 6 s on 16 vCPUs (AMD EPYC).", "Our DFT code, r²SCAN single point with band energies (20 atoms, 36 k-points, bands at 4 k-points): 6 s on 4 vCPUs (AMD EPYC).", "Our DFT code, r²SCANh single point with band energies (20 atoms, 24 k-points, bands at 1 k-point): 42 s on 16 vCPUs (AMD EPYC).", "Together these used 38 vCPU-minutes."]}}